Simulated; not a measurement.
{"formula": "Sr4Sn3VO12", "space_group": "Fmmm", "property": "Mössbauer parameters", "of": {"nucleus": "119Sn"}, "method": {"name": "r²SCAN", "program": "dft", "known_error": "In our tests its isomer shifts missed 27 measured ones by 0.12 mm/s on average, and its splittings were typically a quarter off, and too large for tin(II)."}, "notes": ["The parameters are for atoms at rest. Velocities are for the γ ray of 23.87 keV. They are calculated without the U, on the structure and in the magnetic order that r²SCAN+U gave. The splitting has the sign of eQVzz, for the excited level's tabulated quadrupole moment Q of −132 mb (Stone, IAEA, INDC(NDS)-0833, 2021). A site's number counts its element's sites in the structure's order.", "The hyperfine field rests on the calculated magnetic order, leaves out its orbital and dipolar parts, and isn't given as a value. At Sb in Pd₂MnSb it was 15% too large (Phys. Rev. C 13, OSTI 7362589).", "The isomer shift is against CaSnO₃ or SnO₂, from the density at the nucleus by a straight line that is fitted to the measured shifts of 27 sites. How well it ranks similar crystals hasn't been tested.", "Spin–orbit coupling is left out, which can move the gradients at and beside Sn. In our tests it moved some heavy elements' by next to nothing, and Bi's in Bi₂Se₃ by over half.", "The gradients are those of the magnetic state, whose order, uneven filling of the orbitals or slight distortion can give a site a gradient or an asymmetry that the structure's symmetry forbids.", "The remaining notes are on the crystal's structure and ground state.", "r²SCAN+U can choose the wrong magnetic order, or give one to a crystal that really has none.", "A U can give moments to a compound with one d electron that really has none, as it does the metal SrVO₃, and VO₂, whose ions really pair.", "With a U, an order of the d orbitals can distort a crystal far more than it really does."], "caution": "The crystal's structure or ground state is in some doubt; see the notes after the results.", "structure": {"cell": {"a": 8.051, "b": 11.305, "c": 11.353}, "sites": [["Sr", "8d", 0.25, 0, 0.25], ["Sr", "8e", 0.25, 0.25, 0], ["Sn", "4a", 0, 0, 0], ["Sn", "8c", 0, 0.25, 0.25], ["V", "4b", 0, 0, 0.5], ["O", "8f", 0.25, 0.25, 0.25], ["O", "8g", 0.2548, 0, 0], ["O", "16m", 0, 0.1199, 0.3782], ["O", "16m", 0, 0.1257, 0.125]], "relaxed_in": "r²SCAN+U (U = 1 eV on V)", "starting_structure": "a calculated one from the Alexandria database"}, "values": {"sites": {"Sn1": {"isomer_shift_mm_per_s": -0.06, "quadrupole_splitting_mm_per_s": -0.07, "Vzz_1e21_V_per_m2": 0.87, "asymmetry": 0.29, "Vzz_axis": "along a (towards a neighbouring O)", "contact_hyperfine_field_T": null}, "Sn2": {"isomer_shift_mm_per_s": -0.04, "quadrupole_splitting_mm_per_s": -0.36, "Vzz_1e21_V_per_m2": 4.14, "asymmetry": 0.57, "Vzz_axis": "towards a neighbouring O", "contact_hyperfine_field_T": null}}, "mean_isomer_shift_mm_per_s": -0.05}, "ground_state": {"method": "r²SCAN+U", "program": "dft", "energy_above_hull_meV_per_atom": 54, "magnetic_order": "ferromagnetic", "kind_of_order_is_decided_in_this_method": false}, "notes_on_the_results": {"notes": ["At Sn1 the calculation gives a contact hyperfine field of −0.4 T, counted as positive along the crystal's net spin moment.", "At Sn2 the calculation gives a contact hyperfine field of +0.7 T, counted as positive along the crystal's net spin moment.", "By Löwdin's projections, Sn1's valence shell holds 0.71 s and 1.52 p electrons, of which the p orbital along the axis of Vzz holds 0.51 electrons, and the two across it 0.50 each on average; Sn2's valence shell holds 0.71 s and 1.51 p electrons, of which the p orbital along the axis of Vzz holds 0.51 electrons, and the two across it 0.50 each on average. These counts move charge from anions to cations, so they compare only between sites with like neighbours, and to about 0.03 electron. In our tests an imbalance of under 0.2 electron followed the gradient poorly. In a few test crystals an s electron was worth about +3.6 mm/s of shift, and a p electron −0.4.", "The remaining notes are on the crystal's structure and ground state.", "The crystal's structure is within 0.1 Å of space group Im-3m.", "The crystal's relaxation began in space group Im-3m with 20 atoms in the primitive cell, and didn't keep that symmetry.", "The magnetic order is undecided, since the lowest states are too close to rank with confidence.", "The gap depends on the order: in r²SCAN+U and on the same k-points, another state, with opposed spins and no net moment, has a gap that is 0.15 eV wider.", "The electrons with a U may settle in several states, and this is the lowest that a search found in this cell."]}, "run_times": {"this_property": ["r²SCAN single point (20 atoms, 32 k-points, spin-polarised): 28 s on 4 vCPUs (Intel Xeon).", "r²SCAN single point, 2 runs (20 atoms, 192 k-points, spin-polarised): 23 to 38 s each on 16 vCPUs.", "r²SCAN single point with electric field gradients (20 atoms, 192 k-points, spin-polarised): 30 s on 16 vCPUs (AMD EPYC).", "Together these used 26 vCPU-minutes."]}}